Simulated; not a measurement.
{"subject": "Diffusion of one Ru adatom at a B step (with a triangular microfacet), with Sn in every third site of its edge, of Ru(0001)", "series": ["Ru adatoms at a B step (with a triangular microfacet) of Ru(0001), with a solute in its edge, in which the solute changes"], "substrate": "The cell has Ru₁₀₇Sn and one adatom, in 8.07 × 19.12 Å at 90°, and is 24.6 Å high. It was cut from the hcp crystal (a = 2.691 Å in PBEsol, and r²SCAN+rVV10's c/a of 1.577), with close-packed rows along x, and its lowest 54 atoms are held. The slab is the vicinal (1 0 -1 8) face, whose straight steps have no kinks and lie only four or five rows apart. The added element's arrangement is a chosen model, and wasn't compared with others, such as mixed, clustered or misfitted ones. The clean slab was relaxed in each semilocal method, also from one random shake, which found nothing lower by over 0.02 eV. No other reconstruction was tried, whatever the real face does.", "method": {"PBEsol": "Plane-wave PAW in the DFT code, with a cutoff of 420 eV (the middle of a smooth one), 4 × 2 k-points shifted off Γ, Gaussian smearing of 0.15 eV extrapolated to zero, and a dipole correction. Spin is collinear, with a free moment. Each site and saddle is converged to 0.03 eV/Å on DFT's own forces, and each saddle's DFT curvature along its path is negative or nearly zero, unless a doubt says otherwise. Forces had an SCF tolerance of 1e-6 eV an atom, which is looser than the default. Each energy had the default, and the program's search for lower electronic states. In a magnetic slab that search keeps the order of the slab's moments.", "r²SCAN+rVV10": "Converged in the same way at its own lattice constant (+0.2%), with a cutoff of 450 eV. Its points began at PBEsol's, and it had no search of its own for other sites or paths.", "RPBE": "Converged in the same way at its own lattice constant (+1.6%), with a cutoff of 420 eV. Its points began at PBEsol's, and it had no search of its own for other sites or paths.", "search": "The learned potential PET-MAD-S v1.6.0 and then PET-OMAD-S v1.0.0, corrected to this case's 63 PBEsol points, proposed the structures. From 29 unlike places it found 16 sites and traced 19 paths between sites, and 6 exchanges with one surface atom, of which DFT followed the lowest if it came within about 0.6 eV of the hops. Every energy here is DFT's, but which sites a saddle joins, and the stability of each point in other directions, rest on that corrected potential.", "left_out": "The energies have no zero-point or thermal part, and no spin–orbit coupling. The cell is neutral, and the surface has no defects but those named."}, "known_errors": ["Against 5 measured barriers along steps, r²SCAN+rVV10's median error is 35% (0.27 eV), and against 10 measured Ehrlich–Schwoebel barriers it is 0.15 eV (120% of their mean size), with 0.68 eV the worst. PBEsol's are 39% and 136%, and RPBE's 30% and 98%. Always guessing the median measured value would err by 18% and 0.05 eV (44%), so both miss our marks. It was noticed afterwards that one measured descent probably counts from a trap at the step's brink. Counted so, r²SCAN+rVV10's median error falls to 0.10 eV (85%), which still misses. Real steps have kinks, at which descent can be easier. On flat faces, mostly of metals, r²SCAN+rVV10's barriers have a median error of 26% against 87 measurements, which misses our mark of 20%.", "Against 26 measured adsorption energies of metal atoms, nearly all on metals, r²SCAN+rVV10's median error is 26% (0.53 eV; always guessing the measured median gives 15%), and it binds too strongly in 21. That misses our mark of 10%.", "A harder search from other starts, begun on another potential, was made for 7 random cases of this sort (1 slower one had not ended, and may do worse). It changed none of 27 barriers by over 0.03 eV, and 1 more had a value in only one of the searches. Rearranged structures are only met by chance, and it met one over 0.1 eV below the usual search's lowest in none of those cases.", "In 4 random cases at steps, one more layer with a finer k-mesh and more vacuum changed barriers by a mean of 0.02 eV (4% of their mean size) and at most 0.05 eV, and adsorption energies by a mean of 0.01 eV (1% or less of their mean size) and at most 0.01 eV. It changed one case's Ehrlich–Schwoebel barriers by more, from +0.09 to -0.06 eV by a hop, and from -0.07 to -0.16 by exchange. Wider terraces weren't tried. "], "meanings": "An adsorption energy is from the clean slab and the free atom, and is negative where the atom binds. The terrace's hop runs along the step, between the first and second rows behind the edge's own. A barrier for descending counts from the lowest site at the brink, or from the terrace's if the brink has none. An Ehrlich–Schwoebel barrier is the descent's saddle less that of the terrace's hop. In an exchange the adatom takes the place of an atom of the edge, and pushes it out to the step's foot. Exchange on the terrace and along the foot isn't covered, though on some (100) faces it is the terrace's easier move.", "doubts": ["Some of these results are doubtful; see the notes after them."], "energies_eV": {"barrier for hopping along the step's foot": {"PBEsol": 1.187, "r²SCAN+rVV10": 1.152, "RPBE": 1.008}, "barrier for descending by a hop": {"PBEsol": 0.875, "r²SCAN+rVV10": 0.758, "RPBE": 0.69}, "barrier for descending by exchange": {"r²SCAN+rVV10": 0.371, "RPBE": 0.262}, "energy at the step's foot, from the terrace": {"PBEsol": -0.591, "r²SCAN+rVV10": -0.599, "RPBE": -0.386}, "adsorption energy at the step's foot": {"PBEsol": -6.789, "r²SCAN+rVV10": -5.791, "RPBE": -5.124}}, "not_found": ["The barrier for descending by exchange isn't given in PBEsol. Its saddle lies 0.28 eV above the lowest site, but it begins at another site, and in PBEsol the lowest way to there that was traced takes about 0.33 eV."], "agreement_between_methods": ["The barrier for hopping along the step's foot spans 0.179 eV among these 3 methods, or 16% of their mean size.", "They disagree on the sign of the Ehrlich–Schwoebel barrier, by exchange.", "The adsorption energy at the step's foot spans 1.665 eV among these 3 methods, or 28% of their mean size.", "Of descent by a hop and descent by exchange, descent by exchange is lower in r²SCAN+rVV10 and RPBE."], "rates_per_second": {"about": "At 25, 100, 250 and 400 °C, for crossing one copy of that saddle from the site that its barrier counts from, by transition-state theory with no tunnelling or recrossing. Every method takes PBEsol's prefactors, which treat the adatom alone, on a held slab, as a quantum harmonic oscillator. The prefactors haven't been checked against measurements, and an error of 0.1 eV in a barrier changes a rate 49-fold at 25 °C and 5.6-fold at 400 °C.", "hopping on the terrace": {"prefactor": "3.7e12, 3.7e12, 3.7e12, 3.6e12 (from vibrations of 3.6, 3.7 and 6.6 THz at the site, and 3.8 and 6.2 THz across the saddle)", "PBEsol": "1.3e-3, 1.7e0, 5.7e3, 5.2e5", "r²SCAN+rVV10": "4.5e1, 6.9e3, 2.2e6, 5.3e7", "RPBE": "1.9e-1, 8.9e1, 9.8e4, 4.8e6", "fastest_over_slowest": "3.4e4, 4.2e3, 3.8e2, 1.0e2"}, "hopping along the step's foot": {"prefactor": "1.9e12, 1.9e12, 1.9e12, 1.9e12 (from vibrations of 2.0, 3.7 and 6.1 THz at the site, and 4.0 and 5.9 THz across the saddle)", "PBEsol": "1.7e-8, 1.8e-4, 7.1e0, 2.5e3", "r²SCAN+rVV10": "6.5e-8, 5.3e-4, 1.5e1, 4.6e3", "RPBE": "1.8e-5, 4.7e-2, 3.7e2, 5.5e4", "fastest_over_slowest": "1.1e3, 2.6e2, 53, 22"}, "descending by a hop": {"prefactor": "2.8e12, 2.8e12, 2.8e12, 2.8e12 (from vibrations of 3.1, 3.5 and 6.5 THz at the site, and 3.9 and 6.4 THz across the saddle)", "PBEsol": "4.6e-3, 4.3e0, 1.0e4, 7.9e5", "r²SCAN+rVV10": "4.3e-1, 1.6e2, 1.4e5, 5.9e6", "RPBE": "6.1e0, 1.3e3, 6.3e5, 1.9e7", "fastest_over_slowest": "1.3e3, 3.2e2, 61, 24"}, "descending by exchange": {"prefactor": "3.7e12, 3.7e12, 3.7e12, 3.6e12 (assumed to be that for hopping on the terrace, so these rates may be tenfold off or more)", "r²SCAN+rVV10": "2.0e6, 3.6e7, 9.7e8, 6.1e9", "RPBE": "1.4e8, 1.1e9, 1.1e10, 4.0e10", "fastest_over_slowest": "70, 30, 11, 6.5"}}, "sites_and_saddles_in_PBEsol": {"terrace site": {"nearest_neighbours_A": "1 Ru at 2.34, 2 Ru at 2.37", "distance_beyond_the_edge's_row_A": -3.73, "height_over_the_edge's_row_A": 1.69, "most_displaced_atom_of_the_slab": "Ru, by 0.18 Å", "adatom's_Bader_charge_e": -0.05, "adatom's_Hirshfeld_moment_muB": 0.0, "change_in_the_work_function_eV": -0.26, "atoms_around_the_adatom_A": "Ru 0.00 0.00 0.00; Ru 0.00 2.00 -1.22; Ru -1.45 -0.53 -1.79; Ru 1.45 -0.53 -1.79; Ru -2.66 1.77 -1.31; Ru 2.66 1.77 -1.31; Ru 0.00 -2.74 -2.34; Ru 0.00 0.78 -3.65"}, "saddle on the terrace": {"nearest_neighbours_A": "1 Ru at 2.29, 1 Ru at 2.30, 1 Ru at 2.67", "distance_beyond_the_edge's_row_A": -3.27, "height_over_the_edge's_row_A": 1.74, "most_displaced_atom_of_the_slab": "Ru, by 0.26 Å", "adatom's_Bader_charge_e": -0.06, "adatom's_Hirshfeld_moment_muB": 0.0, "change_in_the_work_function_eV": -0.26, "adatom's_rough_share_of_the_motion_along_the_path": 0.9, "atoms_around_the_adatom_A": "Ru 0.00 0.00 0.00; Ru -0.58 -1.03 -1.97; Ru 1.00 1.52 -1.40; Ru -1.80 1.41 -1.38; Ru 2.22 -0.89 -1.94; Ru -0.49 3.62 -0.96; Ru -3.19 -0.87 -1.97; Ru 0.88 0.36 -3.78; Ru 0.88 -3.15 -2.51; Ru 3.62 1.36 -1.48"}, "site at the brink": {"energy_over_the_terrace_site_eV": 0.434, "nearest_neighbours_A": "1 Ru at 2.34, 1 Ru at 2.38, 1 Ru at 2.39", "distance_beyond_the_edge's_row_A": -1.47, "height_over_the_edge's_row_A": 1.73, "most_displaced_atom_of_the_slab": "Ru, by 0.19 Å", "adatom's_Bader_charge_e": -0.06, "adatom's_Hirshfeld_moment_muB": 0.0, "change_in_the_work_function_eV": -0.25, "atoms_around_the_adatom_A": "Ru 0.00 0.00 0.00; Ru -1.38 -0.46 -1.83; Ru 1.50 -0.44 -1.79; Ru 0.14 1.95 -1.38; Ru -2.45 1.82 -1.34; Ru 0.12 -2.64 -2.35; Sn 2.90 1.95 -1.01; Ru 0.12 0.85 -3.68"}, "saddle of the descent by a hop": {"energy_over_the_terrace_site_eV": 1.309, "nearest_neighbours_A": "2 Ru at 2.26", "distance_beyond_the_edge's_row_A": 0.92, "height_over_the_edge's_row_A": 1.55, "most_displaced_atom_of_the_slab": "Ru, by 0.12 Å", "adatom's_Bader_charge_e": -0.02, "adatom's_Hirshfeld_moment_muB": 0.7, "cell's_moment_muB": 0.79, "change_in_the_work_function_eV": -0.26, "adatom's_rough_share_of_the_motion_along_the_path": 0.97, "atoms_around_the_adatom_A": "Ru 0.00 0.00 0.00; Ru -1.40 -0.54 -1.69; Ru 1.40 -0.54 -1.69; Ru 0.00 -2.71 -2.18; Ru 0.00 0.80 -3.46; Sn -4.04 -0.46 -1.38"}, "saddle of the descent by exchange, whose barrier isn't given": {"energy_over_the_terrace_site_eV": 0.715, "nearest_neighbours_A": "2 Ru at 2.34, 1 Sn at 2.56", "distance_beyond_the_edge's_row_A": -1.2, "height_over_the_edge's_row_A": 1.55, "most_displaced_atom_of_the_slab": "Sn, by 0.84 Å", "adatom's_Bader_charge_e": -0.16, "adatom's_Hirshfeld_moment_muB": 0.0, "change_in_the_work_function_eV": -0.19, "adatom's_rough_share_of_the_motion_along_the_path": 0.45, "atoms_around_the_adatom_A": "Ru 0.00 0.00 0.00; Ru -1.42 -0.73 -1.72; Ru 1.42 -0.73 -1.72; Sn 0.00 2.43 -0.82; Ru -2.75 1.51 -1.22; Ru 2.75 1.51 -1.22; Ru 0.00 0.57 -3.56; Ru 0.00 -2.95 -2.25"}, "site at the step's foot": {"energy_over_the_terrace_site_eV": -0.591, "nearest_neighbours_A": "2 Ru at 2.46, 1 Ru at 2.47, 2 Ru at 2.69", "distance_beyond_the_edge's_row_A": 2.43, "height_over_the_edge's_row_A": -0.17, "most_displaced_atom_of_the_slab": "Ru, by 0.10 Å", "adatom's_Bader_charge_e": -0.06, "adatom's_Hirshfeld_moment_muB": 0.0, "change_in_the_work_function_eV": -0.06, "atoms_around_the_adatom_A": "Ru 0.00 0.00 0.00; Ru -1.39 1.19 -1.64; Ru 1.39 1.19 -1.64; Ru 0.00 -1.12 -2.20; Ru -1.27 -2.34 -0.37; Ru 1.27 -2.34 -0.37; Ru -2.71 -1.05 -2.19; Ru 2.71 -1.05 -2.19; Ru 0.00 3.51 -1.20; Ru 0.00 0.91 -3.89"}, "saddle along the step's foot": {"energy_over_the_terrace_site_eV": 0.596, "nearest_neighbours_A": "2 Ru at 2.47, 1 Ru at 2.52, 1 Sn at 2.57", "distance_beyond_the_edge's_row_A": 1.65, "height_over_the_edge's_row_A": -0.08, "most_displaced_atom_of_the_slab": "Sn, by 1.22 Å, with its neighbours 1 Ru at 2.57, 2 Ru at 2.66, 1 Ru at 3.00, 1 Ru at 3.01 Å", "adatom's_Bader_charge_e": -0.16, "adatom's_Hirshfeld_moment_muB": 0.0, "change_in_the_work_function_eV": -0.06, "adatom's_rough_share_of_the_motion_along_the_path": 0.73, "atoms_around_the_adatom_A": "Ru 0.00 0.00 0.00; Ru -1.32 -0.28 -2.07; Ru 1.33 -0.28 -2.06; Ru 0.01 1.96 -1.59; Sn 0.01 -2.40 0.90; Ru -2.63 -1.58 -0.28; Ru 2.65 -1.58 -0.28; Ru 0.01 -2.57 -2.62; Ru -2.69 1.97 -1.62; Ru 2.70 1.97 -1.62"}}, "clean_surface": {"work_function_eV": {"PBEsol": 4.83, "r²SCAN+rVV10": 4.81, "RPBE": 4.53}, "largest_Hirshfeld_moment_of_an_atom_muB": {"PBEsol": 0.0, "r²SCAN+rVV10": 0.94, "RPBE": 0.0}}, "free_atom": {"moment_muB": {"PBEsol": 4.0, "r²SCAN+rVV10": 4.0, "RPBE": 4.0}}, "notes_on_the_results": {"doubts": ["For the saddle on the terrace, site at the brink and site at the step's foot, the program warned in r²SCAN+rVV10 that it couldn't confirm the electronic state as the lowest.", "The methods give the adatom unlike spins at its lowest site, with 0.0 μB in PBEsol, 1.7 μB in r²SCAN+rVV10 and 0.0 μB in RPBE.", "The clean slab is magnetic in r²SCAN+rVV10 (up to 0.94 μB on an atom), but not in PBEsol and RPBE. That magnetism may be an error of the functional, which its values then carry."]}, "run_times": ["r²SCAN+rVV10 relaxation of a bulk metal in the DFT code (2 atoms): 12 s on 8 vCPUs (AMD EPYC).", "r²SCAN+rVV10 relaxation of a clean slab (108 atoms): 421 s on one H100.", "PBEsol relaxation of a bulk metal in the DFT code (2 atoms): 8 s on 8 vCPUs (AMD EPYC).", "PBEsol relaxation of a clean slab, 2 runs (108 atoms): 18 to 29 s each on one H100.", "search for sites and paths on the learned potential PET-MAD-S v1.6.0 (109 atoms): 814 s on 8 vCPUs (AMD EPYC).", "PBEsol single points that steer the search in the DFT code, 16 runs (109 atoms): 14 to 29 s each on one H100.", "search for sites and paths on the learned potential PET-OMAD-S v1.0.0, corrected to the DFT points so far, 3 runs (109 atoms): 334 to 660 s each on 8 vCPUs (AMD EPYC).", "search for sites and paths on the learned potential PET-OMAD-S v1.0.0, corrected to the DFT points so far, 2 runs (109 atoms): 196 to 370 s each on 16 vCPUs (Intel Xeon).", "PBEsol points that settle a minimum, and its search for lower states, in the DFT code, 3 runs (109 atoms): 51 to 72 s each on one H100.", "PBEsol points that settle a saddle, and its search for lower states, in the DFT code, 6 runs (109 atoms): 59 to 160 s each on one H100.", "PBEsol single point of a clean slab, with the search for lower states, in the DFT code (108 atoms): 34 s on one H100.", "PBEsol states of a free atom in the DFT code (1 atoms): 14 s on 8 vCPUs (AMD EPYC).", "PBEsol single points for the adatom's vibrations in the DFT code, 6 runs (109 atoms): 26 to 45 s each on one H100.", "r²SCAN+rVV10 single point of a clean slab, with the search for lower states, in the DFT code (108 atoms): 216 s on one H100.", "r²SCAN+rVV10 states of a free atom in the DFT code (1 atoms): 40 s on 8 vCPUs (AMD EPYC).", "r²SCAN+rVV10 points that settle a minimum, and its search for lower states, in the DFT code, 3 runs (109 atoms): 250 to 544 s each on one H100.", "r²SCAN+rVV10 points that settle a saddle, and its search for lower states, in the DFT code, 6 runs (109 atoms): 211 to 635 s each on one H100.", "RPBE relaxation of a bulk metal in the DFT code (2 atoms): 8 s on 8 vCPUs (AMD EPYC).", "RPBE relaxation of a clean slab, 2 runs (108 atoms): 16 to 48 s each on one H100.", "RPBE single point of a clean slab, with the search for lower states, in the DFT code (108 atoms): 31 s on one H100.", "RPBE states of a free atom in the DFT code (1 atoms): 16 s on 8 vCPUs (AMD EPYC).", "RPBE points that settle a minimum, and its search for lower states, in the DFT code, 3 runs (109 atoms): 38 to 55 s each on one H100.", "RPBE points that settle a saddle, and its search for lower states, in the DFT code, 6 runs (109 atoms): 48 to 80 s each on one H100."]}